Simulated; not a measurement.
{"formula": "C12H19BiN2O4S", "space_group": "Pc", "property": "spin–orbit splittings at the band edges", "method": {"name": "r²SCAN with spin–orbit coupling", "program": "dft", "known_error": "In our tests on 11 semiconductors with no atom heavier than tellurium, r²SCAN's split-off energies were typically 5% under the measured ones (in Carrier and Wei, arXiv:cond-mat/0403409), while its gaps are usually too narrow, and its spin splittings have had only one test against measurement (Sakano et al., arXiv:1205.3005)."}, "notes": ["The bands, and so the gap, were made self-consistent with spin–orbit coupling, with no atom moved.", "Coordinates of k are in the reciprocal axes of the conventional cell.", "The remaining notes are on the crystal's structure and ground state.", "The gap in r²SCAN+rVV10 is typically 20 to 30% too narrow, by our tests.", "With spin–orbit coupling a gap in r²SCAN+rVV10 is usually too narrow, so it needn't be nearer the real one than the gap without."], "caution": "The crystal's structure or ground state is in some doubt; see the notes after the results.", "values": {"r²SCAN_gap_without_the_coupling_eV": 4.27, "r²SCAN_gap_with_the_coupling_eV": 3.94, "valence_top_at": "zone-boundary point k = (0.5, 0.5, 0)", "conduction_bottom_at": "near k = (0, 0, 0.17)", "valence_spin_splitting_meV": 0, "valence_spin_splitting_coefficient_α_eV_Å": "under 0.05", "conduction_spin_splitting_meV": 42, "conduction_spin_splitting_coefficient_α_eV_Å": 0.23}, "structure": {"cell": {"a": 8.821, "b": 8.447, "c": 11.107, "beta": 106.6}, "sites": [["N", "2a", -0.001, 0.0326, -0.0016], ["N", "2a", 0.4121, 0.3299, 0.7015], ["H", "2a", 0.0152, 0.1958, 0.1439], ["H", "2a", 0.0638, 0.1066, 0.8392], ["H", "2a", 0.0548, 0.4177, 0.279], ["H", "2a", 0.0737, 0.2542, 0.9548], ["H", "2a", 0.3073, 0.4803, 0.5499], ["H", "2a", 0.3245, 0.3116, 0.8564], ["H", "2a", 0.3405, 0.5097, 0.8068], ["H", "2a", 0.4909, 0.3968, 0.5475], ["H", "2a", 0.4836, 0.4448, 0.1543], ["H", "2a", 0.557, 0.1943, 0.8476], ["H", "2a", 0.6263, 0.3919, 0.8383], ["H", "2a", 0.6426, 0.2482, 0.726], ["H", "2a", 0.702, 0.3362, 0.4891], ["H", "2a", 0.7772, 0.4464, 0.1465], ["H", "2a", 0.7757, 0.0767, 0.4145], ["H", "2a", 0.8178, 0.1484, 0.0541], ["H", "2a", 0.8866, 0.1957, 0.8548], ["H", "2a", 0.9354, 0.1386, 0.3576], ["H", "2a", 0.9309, 0.0095, 0.1637], ["Bi", "2a", 0.2734, 0.0894, 0.587], ["C", "2a", 0.0054, 0.1539, 0.9056], ["C", "2a", 0.0219, 0.4875, 0.7105], ["C", "2a", 0.0925, 0.2601, 0.6086], ["C", "2a", 0.1365, 0.3813, 0.6962], ["C", "2a", 0.3068, 0.3889, 0.7744], ["C", "2a", 0.4254, 0.4482, 0.6075], ["C", "2a", 0.5689, 0.2887, 0.7839], ["C", "2a", 0.8233, 0.3499, 0.5468], ["C", "2a", 0.8664, 0.471, 0.6354], ["C", "2a", 0.902, 0.1065, 0.442], ["C", "2a", 0.9377, 0.2426, 0.5339], ["C", "2a", 0.9372, 0.1012, 0.0964], ["O", "2a", 0.2216, 0.2116, 0.3863], ["O", "2a", 0.3017, 0.0241, 0.7972], ["O", "2a", 0.2996, 0.2279, 0.1938], ["O", "2a", 0.4972, 0.175, 0.3956], ["S", "2a", 0.3353, 0.1522, 0.3172]], "relaxed_in": "r²SCAN+rVV10", "starting_structure": "a measured one from the Crystallography Open Database"}, "ground_state": {"method": "r²SCAN+rVV10", "program": "dft", "energy_above_hull_meV_per_atom": 185, "magnetic_order": "none"}, "notes_on_the_results": {"notes": ["Without the coupling, neither edge is a threefold level that lies clear of the other bands, so no split-off energy is given.", "Spins at the valence edge: the band's two branches lie within 1 meV of each other. Near the zone-boundary point k = (0.5, 0.5, 0) they have no splitting that is linear in k, or one with a coefficient under 0.05 eV Å. The fit gives about 0.018, which is too small to be resolved here.", "Spins at the conduction edge: the band's two branches lie 42 meV apart. The edge lies 0.098 Å⁻¹ from Γ, where time reversal makes them meet, and 11 meV lower than the band there. Near Γ they part by 2αk, with a linear coefficient α of 0.23 eV Å roughly along [0 0 1], 0.10 along [0 1 0], and next to nothing at right angles to both. The spins mix Rashba's pattern with Dresselhaus's. Their component along any one axis makes up at most 76% of their squared length, with each direction of k weighted by its splitting squared. Rashba's pattern makes up 51% of the spins' squared length, with the same weights.", "The remaining notes are on the crystal's structure and ground state.", "The crystal's relaxation moved far from the starting structure.", "Its volume ends 5% smaller than in the measured structure from which it began. The calculation leaves out thermal and zero-point expansion."]}, "run_times": {"this_property": ["r²SCAN single point, 2 runs (78 atoms): 15 s (18 k-points) and 37 s (54 k-points) on 16 vCPUs (AMD EPYC).", "r²SCAN single point with band energies, 2 runs (78 atoms, 18 k-points): 34 s (bands at 25 k-points) and 81 s (bands at 60 k-points) on 16 vCPUs (AMD EPYC).", "r²SCAN+SOC single point with band energies (78 atoms, 18 k-points, with a search for the band edges over many further k-points): 3.9 min on 16 vCPUs (AMD EPYC).", "Together these used 1.8 vCPU-hours."]}}